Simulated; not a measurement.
{"formula": "Ba8BiP4", "space_group": "C2/m", "property": "Bader charges", "method": {"name": "r²SCAN+rVV10, with Bader's analysis of the density", "program": "our DFT code", "known_error": "In our tests on over 100 crystals, our DFT code's and VASP's mean charges of an element differed by 0.01 e in the median, and by about 0.3 e at most, in perchlorates, where our DFT code's match a calculation with all the electrons."}, "notes": ["Sites are numbered by element in the order of the structure's list, and are given only where an element's atoms differ by 0.05 e or more.", "A Bader charge is not an oxidation state: in a salt it's usually smaller, and in an alloy it also counts how the atoms share the space.", "Our own script averages the atoms' charges, and gives any maximum of the density on a bond between two like atoms of a non-metal or metalloid to those atoms.", "Electrons between the atoms, as in an electride, count as an atom's unless the density has a maximum there.", "The values leave out spin–orbit coupling."], "caution": "The crystal's structure or ground state is in some doubt; see the notes after the results.", "structure": {"cell": {"a": 16.263, "b": 9.306, "c": 11.328, "beta": 133.13}, "sites": [["Ba", "4i", 0.0037, 0, 0.3171], ["Ba", "4i", 0.4757, 0, 0.2842], ["Ba", "8j", 0.2337, 0.2296, 0.2961], ["Bi", "2a", 0, 0, 0], ["P", "4h", 0, 0.2602, 0.5], ["P", "4i", 0.2753, 0, 0.5478]], "relaxed_in": "r²SCAN+rVV10", "starting_structure": "a calculated one from the Alexandria database"}, "values": {"mean_charges_e": {"Ba": 1.21, "Bi": -2.04, "P": -1.92}, "charges_of_unlike_sites_e": {"Ba1": 1.26, "Ba2": 1.09, "Ba3": 1.25, "P1": -1.95, "P2": -1.89}, "mean_basin_volumes_Å3": {"Ba": 42.0, "Bi": 91.5, "P": 47.9}}, "ground_state": {"method": "r²SCAN+rVV10", "program": "our DFT code", "energy_above_hull_meV_per_atom": 113, "magnetic_order": "ferromagnetic", "kind_of_order_is_decided_in_this_method": false}, "notes_on_the_results": {"notes": ["The remaining notes are on the crystal's structure and ground state.", "The magnetic order is undecided, since no order with opposed spins was tried. DFT often gives a metal weak moments that the real one lacks, so this one's may not be real."]}, "run_times": {"this_property": ["Our DFT code, r²SCAN+rVV10 single point with Bader charges (13 atoms, 162 k-points, spin-polarised): 1.8 min on 16 vCPUs (AMD EPYC)."]}}